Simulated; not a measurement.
{"formula": "Sr2Rh3Ga5", "space_group": "Ibam", "property": "electric field gradients and quadrupole couplings", "method": {"name": "r²SCAN", "program": "dft", "known_error": "In our tests on 74 crystals, 83 quadrupole couplings of various elements lay typically 10% from the measured ones, and within 25% four times in five, though small ones can be far off."}, "notes": ["The gradients are for atoms at rest. Vzz is the tensor's principal value of largest size. A coupling is the size of eQVzz/h, for the isotope's tabulated quadrupole moment Q (Stone, IAEA, INDC(NDS)-0833, 2021). A site's number counts its element's sites in the structure's order."], "caution": "Some of these results are doubtful; see the notes after them.", "values": {"sites": {"Sr": {"Vzz_1e21_V_per_m2": 1.59, "asymmetry": 0.51, "isotope": "87Sr", "quadrupole_coupling_size_MHz": 11.7, "highest_NQR_line_MHz": 1.91}, "Rh1": {"Vzz_1e21_V_per_m2": -1.55, "asymmetry": 0.22}, "Rh2": {"Vzz_1e21_V_per_m2": -5.31, "asymmetry": 0.1}, "Ga1": {"Vzz_1e21_V_per_m2": -2.69, "asymmetry": 0.93, "Vzz_axis": "along b", "isotope": "69Ga", "quadrupole_coupling_size_MHz": 11.1, "highest_NQR_line_MHz": 6.32}, "Ga2": {"Vzz_1e21_V_per_m2": -5.87, "asymmetry": 0.96, "Vzz_axis": "along b (towards a neighbouring Rh)", "isotope": "69Ga", "quadrupole_coupling_size_MHz": 24.3, "highest_NQR_line_MHz": 13.9}, "Ga3": {"Vzz_1e21_V_per_m2": -8.09, "asymmetry": 0.75, "Vzz_axis": "at 37° to its shortest bond (to Rh)", "isotope": "69Ga", "quadrupole_coupling_size_MHz": 33.4, "highest_NQR_line_MHz": 18.2}}}, "structure": {"cell": {"a": 10.327, "b": 12.528, "c": 5.923}, "sites": [["Sr", "8j", 0.2305, 0.3627, 0], ["Rh", "4a", 0, 0, 0.25], ["Rh", "8j", 0.098, 0.6386, 0], ["Ga", "4b", 0.5, 0, 0.25], ["Ga", "8g", 0, 0.2151, 0.25], ["Ga", "8j", 0.1616, 0.096, 0]], "relaxed_in": "r²SCAN", "starting_structure": "a calculated one from the Alexandria database"}, "ground_state": {"method": "r²SCAN", "program": "dft", "energy_above_hull_meV_per_atom": 58, "magnetic_order": "none"}, "notes_on_the_results": {"notes": ["By Löwdin's projections, Ga1's p orbital along the axis of Vzz holds 0.64 electrons, and the two across it 0.66 each on average; Ga2's p orbital along the axis of Vzz holds 0.75 electrons, and the two across it 0.67 each on average; Ga3's p orbital along the axis of Vzz holds 0.77 electrons, and the two across it 0.68 each on average. These counts move charge from anions to cations, so they compare only between sites with like neighbours, and to about 0.03 electron. In our tests an imbalance of under 0.2 electron followed the gradient poorly.", "At Sr, Rh1 and Rh2, a coarser mesh of k-points may change the gradient by up to a quarter, or by 0.04 × 10²¹ V/m² where it is small.", "Where the asymmetry is near 1, Vzz's sign and axis say little."]}, "run_times": {"this_property": ["r²SCAN single point with electric field gradients, 2 runs (20 atoms): 27 s (288 k-points) and 42 s (540 k-points) on 16 vCPUs (Intel Xeon).", "r²SCAN single point (20 atoms, 288 k-points): 50 s on 16 vCPUs (Intel Xeon).", "Together these used 32 vCPU-minutes."]}}